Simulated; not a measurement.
{"title": "On LaF₃(0001), one La atom takes 1 DME", "sort": "ligand addition", "process": "A model of a step in thermal atomic layer etching. Materials and reagents are varied systematically, so this pair needn't be a known or workable etch.", "surface": "LaF₃(0001). The reacting atom is one of the top La atoms, chosen for its low coordination. It starts with 9 F as neighbours, of which no F is terminal.", "notation": "Each energy is that of its equation's right side less the left, so it's negative where energy is released. What isn't in square brackets is a gas. DME is 1,2-dimethoxyethane.", "series": [{"series": "On fluorides and fluorinated surfaces, a metal atom takes 1 DME", "what_changes": "the surface", "here": "LaF₃(0001)"}, {"series": "On LaF₃(0001), one La atom takes 1 of a neutral base", "what_changes": "the ligand", "here": "DME"}], "method": {"slab": "The slab was cut from the crystal, at r²SCAN+rVV10's lattice, as a stoichiometric and nonpolar one whose ending the learned potential PET-MAD chose. Both its sides were relaxed in r²SCAN+rVV10 before its lowest atoms were held. For this record DFT relaxed all but the 24 held atoms of the slab's 108 (La₂₇F₈₁), in a periodic cell of 12.39 by 12.39 Å at 60° (1.33 nm²) that is 30 Å high.", "dft": "Plane-wave PAW DFT in our DFT code, with a cutoff of 570 eV (around which the plane waves fade out), the Γ point alone, Gaussian smearing of 0.02 eV and a dipole correction. Each gas is one molecule in a box, at the same cutoff. Structures were converged on r²SCAN+rVV10's own forces, to 0.03 eV/Å unless a doubt says otherwise, by our optimiser, in which a learned potential only chooses the next point. Each energy is then a single point with a search for lower electronic states, magnetic ones included. The values in HSE06-D3(BJ), rev-vdW-DF2, RPBE and ωB97M-V are such single points on r²SCAN+rVV10's structures, and not those methods' own minima or saddles. RPBE has no dispersion term, so can put a state that dispersion binds, as it does a large adsorbed molecule, far too high.", "search": "Each changed surface was searched with the potential PET-MAD-S 1.6, learned from r²SCAN without spin, with D3(BJ) added, in 144 to 480 relaxations from random starts, short hot dynamics, ligands placed anew and hops of anions. Only forms in which every ligand is whole and bonded to the reacting atom, and no other metal atom has moved by over 1.6 Å, were counted. Those counts include a deeper search, from new starts and with more moves of anions, for the surface without its La atom and 3 F. The vacancy was also searched without the limit on moves, which gained 0.1 eV at most. Molecules' shapes and spins were searched with the learned potential OrbMol-v2. DFT relaxed the lowest one or few of each, and its own lowest is given. A lower form may exist.", "crystal": "The bulk crystal is LaF₃ in the space group P-3c1, relaxed in r²SCAN+rVV10, with a 4×4×3 mesh of k-points."}, "known_errors": ["This sort of step hasn't been checked against measurements on surfaces.", "A search with twice the effort and another seed led DFT to a form of one of the changed surfaces over 0.1 eV lower in 11 of 46 repeated cases (by up to 1.33 eV). Those repeats were made without any deeper search. On halides, slabs with 1.5 to 2.1 times the atoms changed 12 cases' energies by 0.076 eV on average (2.1% of their mean size), and by at most 0.22. VASP, on the same structures and where it found the same total moments, changed 26 cases' energies by 0.035 eV on average (1.3% of their mean size), and by at most 0.18. A finer k-mesh changed 24 cases' energies by 0.007 eV on average (0.2% of their mean size), and by at most 0.08.", "With two or more ligands on the atom, one search alone can miss a far lower form. ", "Molecules and crystals passed our check of the changes between like cases, against measured or tabulated enthalpies, which include the vibrations that these energies lack. r²SCAN+rVV10's mean errors, with their shares of the enthalpies' mean size, were 0.17 eV (5%) for 19 sublimations of halides, 0.10 eV (9%) for 13 gaseous dimers and adducts, 0.31 eV (33%) for 9 gas reactions that each exchange two to four F for Cl (half of it from InF₃ alone) and 0.33 eV (35%) for 4 reactions that form gaseous acetylacetonates. In the first two groups its values mostly lie above the enthalpies. On r²SCAN+rVV10's structures the four shares were 4, 8, 50 and 52% in HSE06-D3(BJ); 11, 10, 39 and 46% in rev-vdW-DF2; 43, 42, 41 and 53% in RPBE; 4, 5, 35 and 24% in ωB97M-V.", "Energies are electronic ones, extrapolated to no smearing, with no zero-point, thermal or entropy terms and no spin–orbit coupling. They hold for this slab and coverage, and the slab's size wasn't varied for this case.", "These are differences between minima. No barrier was calculated, nor any decomposition of the ligands, and each gas is the one written molecule, though some would condense or form larger ones."], "values": [{"quantity": "energy to take up the last ligand", "definition": "[the starting surface] + DME → [the surface with 1 DME on its La atom]", "eV": {"r²SCAN+rVV10": -1.22, "HSE06-D3(BJ)": -1.16, "rev-vdW-DF2": -1.02, "RPBE": 0.21, "ωB97M-V": -1.28}, "agreement": "The 4 methods with dispersion agree on the sign, and span 0.26 eV, or 21% of r²SCAN+rVV10's value. RPBE, without dispersion, has the opposite sign to r²SCAN+rVV10."}, {"quantity": "energy for the atom to leave with its ligands", "definition": "[the surface with 1 DME on its La atom] → [the surface without its La atom and 3 F] + LaF₃(DME)", "eV": {"r²SCAN+rVV10": 6.02, "HSE06-D3(BJ)": 5.61, "rev-vdW-DF2": 4.96, "RPBE": 1.96, "ωB97M-V": 6.22}, "agreement": "The 4 methods with dispersion agree on the sign, and span 1.26 eV, or 21% of r²SCAN+rVV10's value. RPBE, without dispersion, has the same sign as r²SCAN+rVV10."}, {"quantity": "energy for the atom to leave as its plain halide", "definition": "[the starting surface] → [the surface without its La atom and 3 F] + LaF₃", "eV": {"r²SCAN+rVV10": 6.3, "HSE06-D3(BJ)": 5.88, "rev-vdW-DF2": 5.32, "RPBE": 3.04, "ωB97M-V": 6.5}, "agreement": "The 4 methods with dispersion agree on the sign, and span 1.18 eV, or 19% of r²SCAN+rVV10's value. RPBE, without dispersion, has the same sign as r²SCAN+rVV10."}, {"quantity": "energy of the whole removal from this site", "definition": "[the starting surface] + DME → [the surface without its La atom and 3 F] + LaF₃(DME)", "eV": {"r²SCAN+rVV10": 4.8, "HSE06-D3(BJ)": 4.45, "rev-vdW-DF2": 3.94, "RPBE": 2.17, "ωB97M-V": 4.93}, "agreement": "The 4 methods with dispersion agree on the sign, and span 0.99 eV, or 21% of r²SCAN+rVV10's value. RPBE, without dispersion, has the same sign as r²SCAN+rVV10."}, {"quantity": "energy of the whole removal from the bulk crystal", "definition": "[one La atom's share of the bulk crystal] + DME → LaF₃(DME)", "eV": {"r²SCAN+rVV10": 3.06, "HSE06-D3(BJ)": 2.98, "rev-vdW-DF2": 2.55, "RPBE": 1.51, "ωB97M-V": 3.16}, "agreement": "The 4 methods with dispersion agree on the sign, and span 0.61 eV, or 20% of r²SCAN+rVV10's value. RPBE, without dispersion, has the same sign as r²SCAN+rVV10."}], "states": {"about": "All of these are r²SCAN+rVV10's, unless a key names another method. An atom's number is its place in the cell, and a bonded neighbour is any atom within about 1.3 times the sum of the covalent radii. A slab's gap and edges are those of the whole thin slab at its k-points, surface states and underside included, so they aren't the material's own. Where a molecule has no bound empty level, its LUMO is a state of its box. The dipole is the whole cell's, and is positive where its positive end is on top. Numbers differ from state to state. Positions are those of the reacting atom, its ligands and their bonded neighbours, or of the atoms around a vacancy, with the vacuum along +z.", "each": [{"state": "the starting surface", "formula": "La₂₇F₈₁", "bonded_neighbours_Å": {"La27": "9 F at 2.37 to 2.97"}, "bonds_that_tie_it_to_the_surface_Å": {"La27": [2.37, 2.41, 2.42, 2.43, 2.48, 2.49, 2.51, 2.59, 2.97]}, "bader_charges_e": {"La27": 2.39}, "gap_eV": {"r²SCAN+rVV10": 6.93, "HSE06-D3(BJ)": 9.03}, "band_edges_from_the_vacuum_eV": {"r²SCAN+rVV10": {"highest_filled": -8.97, "lowest_empty": -2.04}, "HSE06-D3(BJ)": {"highest_filled": -10.04, "lowest_empty": -1.01}}, "dipole_e_Å": 0.01, "positions_Å": "La27 4.07 2.27 14.47; F65 6.55 1.16 13.26; F75 4.26 2.13 12.07; F83 3.93 4.47 13.26; F84 1.91 1.52 13.26; F85 4.13 0.00 13.67; F86 2.06 3.58 15.10; F87 6.19 3.58 14.66; F98 5.65 0.96 15.67; F99 2.54 0.83 15.67"}, {"state": "the surface with 1 DME on its La atom", "formula": "La₂₇C₄H₁₀O₂F₈₁", "other_starts_relaxed_by_dft_lie_higher_by_eV": [0.08, 0.11, 0.17], "bonded_neighbours_Å": {"La27": "9 F at 2.41 to 2.97, O113 2.64"}, "bonds_that_tie_it_to_the_surface_Å": {"La27": [2.41, 2.41, 2.45, 2.46, 2.47, 2.5, 2.53, 2.67, 2.97]}, "ligands'_bonds_to_metal_atoms_Å": ["DME: O109–La5 2.71, O113–La27 2.64"], "rise_from_its_starting_place_Å": 0.06, "bader_charges_e": {"La27": 2.39, "O109": -1.12, "O113": -1.14, "sum over the ligands": 0.07}, "gap_eV": {"r²SCAN+rVV10": 5.35, "HSE06-D3(BJ)": 6.78}, "band_edges_from_the_vacuum_eV": {"r²SCAN+rVV10": {"highest_filled": -6.44, "lowest_empty": -1.08}, "HSE06-D3(BJ)": {"highest_filled": -7.28, "lowest_empty": -0.5}}, "dipole_e_Å": 0.71, "positions_Å": "La5 2.20 5.96 14.55; La27 4.08 2.26 14.53; F65 6.53 1.18 13.26; F75 4.23 2.13 12.07; F83 3.98 4.49 13.33; F84 1.87 1.43 13.27; F85 4.13 0.00 13.70; F86 2.03 3.54 15.00; F87 6.19 3.58 14.70; F98 5.71 0.92 15.69; F99 2.50 0.81 15.71; O109 1.77 5.43 17.17; C110 1.00 6.47 17.77; C111 2.64 4.82 18.14; C112 2.90 3.35 17.85; O113 4.05 3.07 17.04; C114 5.28 3.31 17.71; H115 0.36 6.89 16.99; H116 0.37 6.06 18.56; H117 1.65 7.26 18.16; H118 2.13 4.87 19.11; H119 3.56 5.39 18.20; H120 2.05 2.91 17.34; H121 3.04 2.83 18.81; H122 5.47 4.39 17.79; H123 6.06 2.84 17.13; H124 5.25 2.87 18.71"}, {"state": "DME", "formula": "C₄H₁₀O₂", "bader_charges_e": {"O5": -1.12}}, {"state": "the surface without its La atom and 3 F", "formula": "La₂₆F₇₈", "other_starts_relaxed_by_dft_lie_higher_by_eV": [0.05, 0.15], "bonded_neighbours_Å": {"F82": "La15 2.37, La26 2.47, La14 2.67", "F73": "La25 2.37, La26 2.58, La24 2.66", "F81": "La5 2.45, La24 2.46, La22 2.61", "F94": "La7 2.43, La19 2.55, La25 2.61", "F84": "La19 2.33, La22 2.37", "F83": "La7 2.31, La14 2.42", "F95": "La14 2.32, La15 2.37", "La15": "8 F at 2.37 to 2.96"}, "gap_eV": {"r²SCAN+rVV10": 6.39, "HSE06-D3(BJ)": 8.53}, "dipole_e_Å": 0.2, "positions_Å": "La15 0.14 2.26 14.46; F73 4.30 2.24 11.92; F81 4.04 4.77 13.41; F82 2.01 1.29 13.35; F83 4.10 -0.75 15.29; F84 -5.83 3.83 15.07; F94 6.53 1.07 13.49; F95 1.17 0.60 15.81"}, {"state": "LaF₃(DME)", "formula": "LaC₄H₁₀O₂F₃", "other_starts_relaxed_by_dft_lie_higher_by_eV": [0.09], "bonded_neighbours_Å": {"La1": "F3 2.15, F2 2.15, F4 2.16, O9 2.63, O5 2.66"}, "bader_charges_e": {"La1": 2.26, "F2": -0.78, "F3": -0.78, "F4": -0.78, "O5": -1.13, "O9": -1.15}, "homo_lumo_gap_eV": {"r²SCAN+rVV10": 6.69, "HSE06-D3(BJ)": 7.55}, "positions_Å": "La1 7.82 9.81 10.12; F2 9.37 9.36 11.55; F3 7.23 11.87 10.10; F4 6.29 8.34 9.69; O5 9.93 10.78 8.84; C6 10.51 11.80 9.66; C7 10.84 9.71 8.57; C8 10.16 8.77 7.62; O9 8.92 8.37 8.20; C10 8.23 7.39 7.43; H11 10.86 11.37 10.61; H12 9.72 12.52 9.86; H13 11.34 12.28 9.14; H14 11.76 10.10 8.12; H15 11.09 9.21 9.51; H16 10.79 7.90 7.44; H17 9.96 9.27 6.66; H18 7.29 7.21 7.95; H19 8.04 7.76 6.42; H20 8.82 6.47 7.38"}, {"state": "LaF₃", "formula": "LaF₃", "bonded_neighbours_Å": {"La1": "F2 2.10, F3 2.10, F4 2.10"}, "bader_charges_e": {"La1": 2.24, "F4": -0.75}}]}, "run_times": ["r²SCAN+rVV10 relaxation in our DFT code, with the learned potential PET-MAD choosing the steps, 11 runs (104 to 124 atoms): 36 to 159 s each on 16 vCPUs (AMD EPYC, Intel Xeon).", "r²SCAN+rVV10 single point in our DFT code, with a search for lower electronic states, 11 runs (104 to 124 atoms): 54 to 486 s each on 16 vCPUs (AMD EPYC, Intel Xeon).", "search for low forms with the learned potential PET-MAD and D3(BJ), 5 runs (104 to 124 atoms): 1,472 to 3,701 s each on 16 vCPUs (AMD EPYC, Intel Xeon).", "search for low forms with the learned potential PET-MAD and D3(BJ) (108 atoms): 1,878 s on 32 vCPUs (AMD EPYC).", "rev-vdW-DF2 single point in our DFT code, with a search for lower electronic states, 4 runs (104 to 124 atoms): 42 to 370 s each on 16 vCPUs (AMD EPYC, Intel Xeon).", "RPBE single point in our DFT code, with a search for lower electronic states, 4 runs (104 to 124 atoms): 34 to 127 s each on 16 vCPUs (AMD EPYC, Intel Xeon).", "HSE06-D3(BJ) single point in our DFT code, with a search for lower electronic states, 3 runs (104 to 124 atoms): 15 to 19 s each on one H100.", "ωB97M-V single point in our DFT code, with a search for lower electronic states, 3 runs (104 to 108 atoms): 33 to 36 s each on one H200.", "ωB97M-V single point in our DFT code, with a search for lower electronic states (124 atoms): 45 s on one H100.", "search for a molecule's low forms with the learned potential OrbMol-v2, 3 runs (4 to 20 atoms): 17 to 94 s each on 8 vCPUs (AMD EPYC, Intel Xeon).", "r²SCAN+rVV10 relaxation of a molecule in our DFT code, with the learned potential OrbMol-v2 choosing the steps, 4 runs (4 to 20 atoms): 22 to 113 s each on 16 vCPUs (AMD EPYC, Intel Xeon).", "r²SCAN+rVV10 single point of a molecule in our DFT code, with a search for lower electronic states, 2 runs (4 to 16 atoms): 30 to 47 s each on 8 vCPUs (AMD EPYC).", "rev-vdW-DF2 single point of a molecule in our DFT code, with a search for lower electronic states, 2 runs (4 to 16 atoms): 22 to 30 s each on 8 vCPUs (AMD EPYC).", "RPBE single point of a molecule in our DFT code, with a search for lower electronic states, 2 runs (4 to 16 atoms): 13 to 15 s each on 8 vCPUs (AMD EPYC).", "HSE06-D3(BJ) single point of a molecule in our DFT code, with a search for lower electronic states (16 atoms): 13 s on one H200.", "ωB97M-V single point of a molecule in our DFT code, with a search for lower electronic states (16 atoms): 20 s on one H200.", "r²SCAN+rVV10 single point of a molecule in our DFT code, with a search for lower electronic states, 2 runs (20 atoms): 66 to 74 s each on 16 vCPUs (AMD EPYC 9755).", "rev-vdW-DF2 single point of a molecule in our DFT code, with a search for lower electronic states (20 atoms): 69 s on 16 vCPUs (Intel Xeon).", "RPBE single point of a molecule in our DFT code, with a search for lower electronic states (20 atoms): 402 s on 16 vCPUs (Intel Xeon).", "HSE06-D3(BJ) single point of a molecule in our DFT code, with a search for lower electronic states (20 atoms): 12 s on one H100.", "ωB97M-V single point of a molecule in our DFT code, with a search for lower electronic states (20 atoms): 25 s on one H100.", "HSE06-D3(BJ) single point of a molecule in our DFT code, with a search for lower electronic states (4 atoms): 27 s on 8 vCPUs (AMD EPYC).", "ωB97M-V single point of a molecule in our DFT code, with a search for lower electronic states (4 atoms): 84 s on 8 vCPUs (AMD EPYC).", "HSE06-D3(BJ) single point in our DFT code, with a search for lower electronic states (104 atoms): 16 s on one H200.", "r²SCAN+rVV10 single point of the bulk crystal in our DFT code, with a search for lower electronic states (24 atoms): 11 s on 16 vCPUs (AMD EPYC).", "rev-vdW-DF2 single point of the bulk crystal in our DFT code, with a search for lower electronic states (24 atoms): 9 s on 16 vCPUs (AMD EPYC).", "RPBE single point of the bulk crystal in our DFT code, with a search for lower electronic states (24 atoms): 9 s on 16 vCPUs (AMD EPYC).", "HSE06-D3(BJ) single point of the bulk crystal in our DFT code, with a search for lower electronic states (24 atoms): 364 s on 16 vCPUs (AMD EPYC).", "ωB97M-V single point of the bulk crystal in our DFT code, with a search for lower electronic states (24 atoms): 36 s on one H200."]}